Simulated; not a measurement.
{"formula": "Gd2W3O12", "space_group": "Pbcn", "property": "Mössbauer parameters", "of": {"nucleus": "155Gd"}, "method": {"name": "r²SCAN", "program": "dft", "known_error": "In our tests its isomer shifts missed 17 measured ones by 0.02 mm/s on average, of a range of 0.7."}, "notes": ["The parameters are for atoms at rest. Velocities are for the γ ray of 86.5 keV. The coupling is eQVzz, for the ground level's tabulated quadrupole moment Q of +1270 mb (Stone, IAEA, INDC(NDS)-0833, 2021).", "The isomer shift is against a source in SmPd₃, from the density at the nucleus by a straight line that is fitted to the measured shifts of 17 sites. Thirteen of those sites are in closely related silicides, and none is in an oxide. In our tests on three metals, Vzz was 0.4 to 1.6 times the measured one.", "Spin–orbit coupling is left out, which can move the gradients at and beside Gd and W. In our tests it moved some heavy elements' by next to nothing, and Bi's in Bi₂Se₃ by over half.", "The gradients are those of the magnetic state, whose order, uneven filling of the orbitals or slight distortion can give a site a gradient or an asymmetry that the structure's symmetry forbids.", "The remaining notes are on the crystal's structure and ground state.", "In a wide-gap oxide of Ti, V, Nb, Ta, Mo or W, the gap in r²SCAN is typically 0 to 15% below the measured edge of absorption, by our tests.", "r²SCAN can choose the wrong magnetic order, or give one to a crystal that really has none."], "caution": "The crystal's structure or ground state is in some doubt; see the notes after the results.", "values": {"sites": {"Gd": {"isomer_shift_mm_per_s": 0.54, "quadrupole_coupling_mm_per_s": 1.9, "Vzz_1e21_V_per_m2": 4.31, "asymmetry": 0.28, "Vzz_axis": "at 56° to its shortest bond (to O)"}}}, "structure": {"cell": {"a": 14.23, "b": 10.165, "c": 10.266}, "sites": [["Gd", "8d", 0.1178, 0.2508, 0.0312], ["W", "4c", 0, 0.5254, 0.25], ["W", "8d", 0.1425, 0.1095, 0.3853], ["O", "8d", 0.0342, 0.1807, 0.433], ["O", "8d", 0.0614, 0.3741, 0.8628], ["O", "8d", 0.0816, 0.4241, 0.1661], ["O", "8d", 0.1386, 0.0628, 0.9128], ["O", "8d", 0.1607, 0.1401, 0.2169], ["O", "8d", 0.2351, 0.1801, 0.4778]], "relaxed_in": "r²SCAN", "starting_structure": "a calculated one from the Alexandria database"}, "ground_state": {"method": "r²SCAN", "program": "dft", "energy_above_hull_meV_per_atom": 32, "magnetic_order": "antiferromagnetic", "kind_of_order_is_decided_in_this_method": false}, "notes_on_the_results": {"notes": ["No hyperfine field is given, since in our tests at Eu and Gd its contact part was 3 to 8 times the whole measured field.", "The remaining notes are on the crystal's structure and ground state.", "The crystal lies 32 meV per atom above another structure of this formula, one from the Materials Project in space group C2/c.", "The magnetic order is undecided, since the lowest states are too close to rank with confidence."]}, "run_times": {"this_property": ["r²SCAN single point with electric field gradients (68 atoms, 36 k-points, spin-polarised): 15 min on 16 vCPUs (Intel Xeon)."]}}